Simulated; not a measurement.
{"formula": "KTlO2", "space_group": "R-3m", "property": "Seebeck coefficient against doping and temperature", "of": {"carriers": "holes"}, "method": {"name": "Boltzmann equation at a constant relaxation time, on HSE06's bands with spin–orbit coupling, as our own script fitted them to its levels and r²SCAN's", "program": "Our DFT code and BoltzTraP2 26.3.1", "known_error": "In our only tests with gaps over 1 eV in r²SCAN, on three oxides and TiCoSb, whose gaps reach 2.2 eV, it fell short of all 14 measured coefficients, typically by a third."}, "notes": ["BoltzTraP2 interpolated the bands from 267 k-points that symmetry leaves distinct, and misses further points near the edges by about 1 meV.", "Each mass is that of one parabolic band with as many holes and the same conductivity or Seebeck coefficient.", "The values without an axis are for grains of all orientations side by side.", "While one sign of carrier conducts, the coefficient depends on how the relaxation time changes with energy, and not on its length. The second set of values has scattering in proportion to the density of states, which in doped crystals missed measurements by more, nearly always falling short, and sometimes had the wrong sign.", "Doping only moves the Fermi level in the static crystal's bands, which is crude at 10²¹ per cm³. Phonon drag and polarons are left out, and whether the crystal can be so doped or so heated isn't calculated.", "The remaining notes are on the crystal's structure and ground state.", "The gap in r²SCAN is typically 20 to 30% too narrow, by our tests."], "caution": "Some of these results are doubtful; see the notes after them.", "structure": {"cell": {"a": 3.449, "c": 18.302}, "sites": [["K", "3a", 0, 0, 0], ["Tl", "3b", 0, 0, 0.5], ["O", "6c", 0, 0, 0.232]], "relaxed_in": "r²SCAN", "starting_structure": "a calculated one from the Materials Project"}, "values": {"net_doping_per_cm3": [1e+18, 1e+19, 1e+20, 1e+21], "seebeck_coefficient_microvolt_per_K": {"300 K": [741, 544, 356, 193], "600 K": [849, 651, 453, 259], "900 K": [886, 688, 489, 292]}, "seebeck_coefficient_with_scattering_by_density_of_states_microvolt_per_K": {"300 K": [543, 347, 169, 77], "600 K": [728, 530, 336, 169], "900 K": [816, 618, 421, 235]}, "seebeck_coefficient_by_axis_microvolt_per_K": {"a": {"300 K": [742, 546, 359, 196], "600 K": [852, 654, 456, 262], "900 K": [887, 688, 490, 292]}, "c": {"300 K": [729, 531, 341, 168], "600 K": [822, 623, 426, 231], "900 K": [877, 679, 480, 285]}}, "conductivity_over_relaxation_time_1e18_per_ohm_m_s": {"300 K": [0.014, 0.14, 1.3, 13], "600 K": [0.011, 0.11, 1.1, 10], "900 K": [0.0086, 0.086, 0.86, 8.4]}, "conductivity_over_relaxation_time_by_axis_1e18_per_ohm_m_s": {"a": {"300 K": [0.018, 0.18, 1.8, 17], "600 K": [0.014, 0.14, 1.4, 14], "900 K": [0.012, 0.12, 1.2, 11]}, "c": {"300 K": [0.0052, 0.052, 0.51, 4.7], "600 K": [0.0033, 0.033, 0.33, 3.1], "900 K": [0.0025, 0.025, 0.25, 2.3]}}, "fermi_level_below_the_valence_band_top_eV": {"300 K": [-0.13, -0.07, -0.01, 0.07], "600 K": [-0.35, -0.23, -0.12, 0.01], "900 K": [-0.6, -0.42, -0.24, -0.06]}, "conductivity_mass_in_electron_masses": {"300 K": [2.1, 2.1, 2.1, 2.2], "600 K": [2.6, 2.6, 2.7, 2.8], "900 K": [3.3, 3.3, 3.3, 3.4]}, "seebeck_mass_in_electron_masses": {"300 K": [6.8, 6.9, 7.4, 9.0], "600 K": [7.8, 7.8, 7.9, 7.9], "900 K": [7.0, 7.0, 6.9, 6.8]}, "highest_power_factor_over_relaxation_time_1e10_W_per_m_K2_s": {"300 K": 47, "600 K": 68, "900 K": 71}, "doping_at_that_power_factor_per_cm3": {"300 K": 1e+21, "600 K": 1e+21, "900 K": 1e+21}, "seebeck_coefficient_at_that_power_factor_microvolt_per_K": {"300 K": 193, "600 K": 259, "900 K": 292}, "gap_of_these_bands_eV": 2.04}, "ground_state": {"method": "r²SCAN", "program": "our DFT code", "energy_above_hull_meV_per_atom": 0, "magnetic_order": "none"}, "repeats": [{"of": "Boltzmann transport at a constant relaxation time", "report": ["VASP repeated HSE06, without spin–orbit coupling and on a coarser k-mesh, at 61 of the fit's k-points, chiefly those near the carriers' band edges. Its levels near the edges there differ from our DFT code's by up to 9 meV, and the fit was made again with those differences added. What the finer mesh and the coupling do to the bands is still our DFT code's, and is unchecked. The interpolation, the sums and what is assumed of the scattering are the same for both codes.", "The bands then have a gap of 2.03 eV.", "At the same dopings, the Seebeck coefficients in μV/K are 738, 541, 354 and 192 at 300 K; 849, 650, 453 and 259 at 600 K; 886, 687, 489 and 291 at 900 K.", "The doped conductivities over the relaxation time, in 10¹⁸/(Ω m s), are 0.014, 0.14, 1.3 and 13 at 300 K; 0.011, 0.11, 1.1 and 10 at 600 K; 0.0087, 0.087, 0.86 and 8.4 at 900 K."], "run_times": {"this_calculation": ["Our DFT code, HSE06 single point with band energies, 11 runs (4 atoms, 49 k-points): from 6 s to 9 s (both of those: bands at 5 k-points) on 16 vCPUs (Intel Xeon), summing to 86 s.", "BoltzTraP2, band interpolation and Boltzmann transport (4 atoms, 6 bands, 267 irreducible k-points): 9 s on 4 vCPUs (AMD EPYC).", "BoltzTraP2, band interpolation and search for valleys (4 atoms, 6 bands, 267 irreducible k-points): 5 s on 4 vCPUs (AMD EPYC)."]}}], "notes_on_the_results": {"notes": ["The bands are r²SCAN's, corrected by a fit to HSE06's own levels at 64 k-points. Near the edges the fit misses a point that is left out of it by about 2 meV, on average.", "The bands have a gap of 2.04 eV, against a gap of 1.25 eV in r²SCAN with spin–orbit coupling.", "Within 0.3 eV of their top, the valence bands have maxima at the zone-boundary point k = (0, 0, 1.5) (one valley), at the zone-boundary point k = (0.5, 0, 0.5) (3 valleys, 0.06 eV lower) and at the zone-boundary point k = (0, 0, 1.5) (one valley, 0.07 eV lower). Here k is in the reciprocal axes of the conventional cell. Valleys with a barrier of under 15 meV between them count as one.", "The highest power factor is sought among the dopings of 10¹⁷ to 10²¹ per cm³ that give the coefficient the carriers' own sign, and leave the Fermi level within 0.5 eV of the gap. At 300, 600 and 900 K it is still rising at one of those limits."]}, "run_times": {"this_property": ["Our DFT code, r²SCAN+SOC single point with band energies, 5 runs (4 atoms, 196 k-points): from 11 s (bands at 20 k-points) to 19 s (bands at 80 k-points) on 4 vCPUs (Intel Xeon), summing to 67 s.", "Our DFT code, r²SCAN+SOC single point with band energies (4 atoms, 196 k-points, bands at 174 k-points): 12 s on 16 vCPUs (Intel Xeon).", "Our DFT code, HSE06+SOC single point with band energies, 2 runs (4 atoms, 108 k-points, light settings): 45 s (bands at 20 k-points) and 53 s (bands at 28 k-points) on 16 vCPUs (Intel Xeon).", "BoltzTraP2, band interpolation and Boltzmann transport (4 atoms, 6 bands, 267 irreducible k-points): 8 s on 4 vCPUs (AMD EPYC).", "BoltzTraP2, band interpolation and search for valleys (4 atoms, 6 bands, 267 irreducible k-points): 6 s on 4 vCPUs (AMD EPYC)."]}}